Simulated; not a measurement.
{"formula": "La5NiSn2", "space_group": "Pbam", "property": "electric field gradients and quadrupole couplings", "method": {"name": "r²SCAN", "program": "our DFT code", "known_error": "In our tests on 74 crystals, 83 quadrupole couplings of various elements lay typically 10% from the measured ones, and within 25% four times in five, though small ones can be far off."}, "notes": ["The gradients are for atoms at rest. Vzz is the tensor's principal value of largest size. A coupling is the size of eQVzz/h, for the isotope's tabulated quadrupole moment Q (Stone, IAEA, INDC(NDS)-0833, 2021). A site's number counts its element's sites in the structure's order.", "Spin–orbit coupling is left out, which can move the gradients at and beside Sn. In our tests it moved some heavy elements' by next to nothing, and Bi's in Bi₂Se₃ by over half.", "The gradient at Ni is less sure than the known error says. In our repeats of gradients over 0.3 × 10²¹ V/m² that passed our other checks, our DFT code's and VASP's sizes differed by over a quarter at 17 of 48 sites of Ni and 12 of 44 of Ir, against 4% of all others."], "caution": "Some of these results are doubtful; see the notes after them.", "structure": {"cell": {"a": 8.282, "b": 13.009, "c": 4.723}, "sites": [["La", "2a", 0, 0, 0], ["La", "4g", 0.1464, 0.2921, 0], ["La", "4h", 0.1732, 0.5609, 0.5], ["Ni", "2c", 0, 0.5, 0], ["Sn", "4h", 0.0704, 0.8302, 0.5]], "relaxed_in": "r²SCAN", "starting_structure": "a guess, made by putting other elements into another crystal's structure, and relaxing or resizing it with learned potentials"}, "values": {"sites": {"La1": {"Vzz_1e21_V_per_m2": 23.2, "asymmetry": 0.32, "Vzz_axis": "at 89° to its shortest bond (to Sn)", "isotope": "139La", "quadrupole_coupling_size_MHz": 116, "highest_NQR_line_MHz": 24.5}, "La2": {"Vzz_1e21_V_per_m2": 7.42, "asymmetry": 0.84, "Vzz_axis": "towards a neighbouring Ni", "isotope": "139La", "quadrupole_coupling_size_MHz": 36.9, "highest_NQR_line_MHz": 7.32}, "La3": {"Vzz_1e21_V_per_m2": 11.2, "asymmetry": 0.33, "Vzz_axis": "at 56° to its shortest bond (to Ni)", "isotope": "139La", "quadrupole_coupling_size_MHz": 55.8, "highest_NQR_line_MHz": 11.8}, "Ni": {"Vzz_1e21_V_per_m2": 1.89, "asymmetry": 0.8, "isotope": "61Ni", "quadrupole_coupling_size_MHz": 7.39, "highest_NQR_line_MHz": 4.07}, "Sn": {"Vzz_1e21_V_per_m2": -5.39, "asymmetry": 0.94}}}, "ground_state": {"method": "r²SCAN", "program": "our DFT code", "energy_above_hull_meV_per_atom": 0, "magnetic_order": "none", "kind_of_order_is_decided_in_this_method": false}, "notes_on_the_results": {"notes": ["At Ni and Sn, a coarser mesh of k-points may change the gradient by up to a quarter, or by 0.04 × 10²¹ V/m² where it is small.", "Where the asymmetry is near 1, Vzz's sign and axis say little.", "The remaining notes are on the crystal's structure and ground state.", "The magnetic order is undecided, since the lowest states are too close to rank with confidence."]}, "run_times": {"this_property": ["Our DFT code, r²SCAN single point with electric field gradients, 2 runs (16 atoms): 22 s (180 k-points) and 38 s (384 k-points) on 16 vCPUs (AMD EPYC)."]}}